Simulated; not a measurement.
{"formula": "Li4Ba3Sn8", "space_group": "C2/m", "property": "Mössbauer parameters", "of": {"nucleus": "119Sn"}, "method": {"name": "r²SCAN", "program": "dft", "known_error": "In our tests its isomer shifts missed 27 measured ones by 0.12 mm/s on average, and its splittings were typically a quarter off, and too large for tin(II)."}, "notes": ["The parameters are for atoms at rest. Velocities are for the γ ray of 23.87 keV. The splitting has the sign of eQVzz, for the excited level's tabulated quadrupole moment Q of −132 mb (Stone, IAEA, INDC(NDS)-0833, 2021). A site's number counts its element's sites in the structure's order.", "The isomer shift is against CaSnO₃ or SnO₂, from the density at the nucleus by a straight line that is fitted to the measured shifts of 27 sites. How well it ranks similar crystals hasn't been tested.", "Spin–orbit coupling is left out, which can move the gradients at and beside Sn. In our tests it moved some heavy elements' by next to nothing, and Bi's in Bi₂Se₃ by over half."], "structure": {"cell": {"a": 18.7, "b": 6.743, "c": 6.863, "beta": 98.29}, "sites": [["Li", "4g", 0, 0.2178, 0], ["Li", "4i", 0.2123, 0, 0.6266], ["Ba", "2c", 0, 0, 0.5], ["Ba", "4i", 0.3227, 0, 0.1906], ["Sn", "4i", 0.1288, 0, 0.9561], ["Sn", "4i", 0.4842, 0, 0.701], ["Sn", "8j", 0.1495, 0.2687, 0.3017]], "relaxed_in": "r²SCAN", "starting_structure": "a calculated one from the Materials Project"}, "values": {"sites": {"Sn1": {"isomer_shift_mm_per_s": 2.08, "quadrupole_splitting_mm_per_s": 1.71, "Vzz_1e21_V_per_m2": -20.5, "asymmetry": 0.22, "Vzz_axis": "at 31° to its shortest bond (to Li)"}, "Sn2": {"isomer_shift_mm_per_s": 2.16, "quadrupole_splitting_mm_per_s": -0.68, "Vzz_1e21_V_per_m2": 7.85, "asymmetry": 0.51, "Vzz_axis": "at 75° to its shortest bond (to Li)"}, "Sn3": {"isomer_shift_mm_per_s": 2.21, "quadrupole_splitting_mm_per_s": -1.07, "Vzz_1e21_V_per_m2": 11.8, "asymmetry": 0.77, "Vzz_axis": "at 56° to its shortest bond (to Sn)"}}, "mean_isomer_shift_mm_per_s": 2.17}, "ground_state": {"method": "r²SCAN", "program": "dft", "energy_above_hull_meV_per_atom": 0, "magnetic_order": "none"}, "notes_on_the_results": {"notes": ["By Löwdin's projections, Sn1's valence shell holds 1.45 s and 3.10 p electrons, of which the p orbital along the axis of Vzz holds 1.30 electrons, and the two across it 0.90 each on average; Sn2's valence shell holds 1.45 s and 2.87 p electrons, of which the p orbital along the axis of Vzz holds 0.84 electrons, and the two across it 1.01 each on average; Sn3's valence shell holds 1.48 s and 2.84 p electrons, of which the p orbital along the axis of Vzz holds 0.80 electrons, and the two across it 1.02 each on average. These counts move charge from anions to cations, so they compare only between sites with like neighbours, and to about 0.03 electron. In our tests such counts followed large changes of a gradient, but not always those of about 10%. In a few test crystals an s electron was worth about +3.6 mm/s of shift, and a p electron −0.4."]}, "run_times": {"this_property": ["r²SCAN single point with electric field gradients, 2 runs (15 atoms): 16 s (240 k-points) and 30 s (480 k-points) on 16 vCPUs (AMD EPYC).", "r²SCAN single point (15 atoms, 240 k-points): 21 s on 16 vCPUs (AMD EPYC).", "Together these used 18 vCPU-minutes."]}}